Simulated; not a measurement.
{"formula": "Y6Mg5Sn", "space_group": "Cmmm", "property": "electric field gradients and quadrupole couplings", "method": {"name": "r²SCAN", "program": "dft", "known_error": "In our tests on 74 crystals, 83 quadrupole couplings of various elements lay typically 10% from the measured ones, and within 25% four times in five, though small ones can be far off."}, "notes": ["The gradients are for atoms at rest. Vzz is the tensor's principal value of largest size. A coupling is the size of eQVzz/h, for the isotope's tabulated quadrupole moment Q (Stone, IAEA, INDC(NDS)-0833, 2021). A site's number counts its element's sites in the structure's order.", "Spin–orbit coupling is left out, which can move the gradients at and beside Sn. In our tests it moved some heavy elements' by next to nothing, and Bi's in Bi₂Se₃ by over half."], "caution": "Some of these results are doubtful; see the notes after them.", "structure": {"cell": {"a": 5.368, "b": 16.14, "c": 7.534}, "sites": [["Y", "4k", 0, 0, 0.2525], ["Y", "8n", 0, 0.3339, 0.2493], ["Mg", "2b", 0.5, 0, 0], ["Mg", "4i", 0, 0.166, 0], ["Mg", "4j", 0, 0.173, 0.5], ["Sn", "2c", 0.5, 0, 0.5]], "relaxed_in": "r²SCAN", "starting_structure": "a calculated one from the Alexandria database"}, "values": {"sites": {"Y1": {"Vzz_1e21_V_per_m2": 0.63, "asymmetry": 0.98}, "Y2": {"Vzz_1e21_V_per_m2": -0.38, "asymmetry": 0.61}, "Mg1": {"Vzz_1e21_V_per_m2": 1.3, "asymmetry": 0.06, "Vzz_axis": "along c", "isotope": "25Mg", "quadrupole_coupling_size_MHz": 6.25, "highest_NQR_line_MHz": 1.87}, "Mg2": {"Vzz_1e21_V_per_m2": 0.12, "asymmetry": 0.77, "Vzz_axis": "along c", "isotope": "25Mg", "quadrupole_coupling_size_MHz": 0.581, "highest_NQR_line_MHz": 0.16}, "Mg3": {"Vzz_1e21_V_per_m2": -0.47, "asymmetry": 0.61, "Vzz_axis": "along c", "isotope": "25Mg", "quadrupole_coupling_size_MHz": 2.26, "highest_NQR_line_MHz": 0.639}, "Sn": {"Vzz_1e21_V_per_m2": 0.09, "asymmetry": 0.38}}}, "ground_state": {"method": "r²SCAN", "program": "dft", "energy_above_hull_meV_per_atom": 25, "magnetic_order": "none"}, "notes_on_the_results": {"notes": ["At Mg2, a coarser mesh of k-points changes the gradient by 14%.", "At Y1, Y2 and Sn, a coarser mesh of k-points may change the gradient by up to a quarter, or by 0.04 × 10²¹ V/m² where it is small.", "Where the asymmetry is near 1, Vzz's sign and axis say little."]}, "run_times": {"this_property": ["r²SCAN single point with electric field gradients, 2 runs (12 atoms): 9 s (270 k-points) and 18 s (576 k-points) on 16 vCPUs (AMD EPYC)."]}}